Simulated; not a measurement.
{"formula": "LiTl(CO3)2", "space_group": "R-3", "property": "spin–orbit splittings at the band edges", "method": {"name": "r²SCAN with spin–orbit coupling", "program": "dft", "known_error": "In our tests on 11 semiconductors with no atom heavier than tellurium, r²SCAN's split-off energies were typically 5% under the measured ones (in Carrier and Wei, arXiv:cond-mat/0403409), while its gaps are usually too narrow, and its spin splittings have had only one test against measurement (Sakano et al., arXiv:1205.3005)."}, "notes": ["The bands, and so the gap, were made self-consistent with spin–orbit coupling, with no atom moved.", "The crystal has an inversion, which with time reversal keeps every level twofold, so no band's spins are split.", "Coordinates of k are in the reciprocal axes of the conventional cell.", "The remaining notes are on the crystal's structure and ground state.", "The gap in r²SCAN is typically 20 to 30% too narrow, by our tests."], "structure": {"cell": {"a": 4.809, "c": 15.509}, "sites": [["Li", "3a", 0, 0, 0], ["Tl", "3b", 0, 0, 0.5], ["C", "6c", 0, 0, 0.2509], ["O", "18f", 0.0243, 0.2786, 0.7489]], "relaxed_in": "r²SCAN", "starting_structure": "a calculated one from the Alexandria database"}, "values": {"r²SCAN_gap_without_the_coupling_eV": 2.33, "r²SCAN_gap_with_the_coupling_eV": 2.34, "valence_top_at": "zone-boundary point k = (0, 0.5, 1)", "conduction_bottom_at": "zone-boundary point k = (0, 0, 1.5)", "valence_spin_splitting_meV": 0, "valence_spin_splitting_coefficient_α_eV_Å": 0, "conduction_spin_splitting_meV": 0, "conduction_spin_splitting_coefficient_α_eV_Å": 0}, "ground_state": {"method": "r²SCAN", "program": "dft", "energy_above_hull_meV_per_atom": 0, "magnetic_order": "none"}, "notes_on_the_results": {"notes": ["Without the coupling, neither edge is a threefold level that lies clear of the other bands, so no split-off energy is given."]}, "run_times": {"this_property": ["r²SCAN+SOC single point with band energies (10 atoms, 98 k-points, with a search for the band edges over many further k-points): 6 s on 16 vCPUs (Intel Xeon)."]}}